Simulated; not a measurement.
{"formula": "Cu3B7O13Cl", "space_group": "F-43c", "property": "core-level binding energy in X-ray photoemission", "of": {"line": "O 1s"}, "method": {"name": "HSE06 without the valence electrons' spin–orbit coupling, with a core electron taken out of one atom in a supercell of 48 atoms, and the valence electrons relaxed (ΔSCF)", "program": "dft", "known_error": "In our tests without moments, this calculation in HSE06 missed 25 measured lines of B to Ti by 0.45 eV on average, mostly on the low side."}, "notes": ["The spins were started in the crystal's antiferromagnetic order.", "Counted from the valence band's top, an energy tells as much of that top as of the atom's charge, and a spectrum that is counted from the Fermi level would lie higher.", "The sites of O are numbered as the structure lists them, and a value without a site is the mean over its atoms.", "The energies are the calculation's own, with no measured line to set their scale. In the supercell, the DFT code's search for a lower state of the electrons was off. Satellites, vibrations and surfaces are left out.", "The remaining notes are on the crystal's structure and ground state.", "r²SCAN can choose the wrong magnetic order, or give one to a crystal that really has none."], "caution": "The crystal's structure or ground state is in some doubt; see the notes after the results.", "values": {"binding_energy_from_the_valence_band_top_eV": 528.79, "binding_energy_from_the_valence_band_top_by_site_eV": {"O1": 529.13, "O2": 528.76}, "counted_from": "the valence band's top"}, "structure": {"cell": {"a": 11.924}, "sites": [["Cu", "24c", 0, 0.25, 0.25], ["B", "24d", 0.25, 0, 0], ["B", "32e", 0.0812, 0.0812, 0.0812], ["O", "8a", 0, 0, 0], ["O", "96h", 0.0172, 0.0995, 0.1804], ["Cl", "8b", 0.25, 0.25, 0.25]], "relaxed_in": "r²SCAN", "starting_structure": "a calculated one from the Materials Cloud three-dimensional crystals database, as copied in the data set Massive Atomic Diversity"}, "ground_state": {"method": "r²SCAN", "program": "dft", "energy_above_hull_meV_per_atom": 0, "magnetic_order": "antiferromagnetic"}, "notes_on_the_results": {"notes": ["The same calculation in plain r²SCAN gives a mean of 530.47 eV. Part of that difference is the core's own, and alike in all of the element's crystals.", "The hole leaves the supercell charged. The DFT code adds 0.72 eV for its periodic images, with the electrons' permittivity of 3.8 that it gives in PBEsol+U.", "The remaining notes are on the crystal's structure and ground state.", "Without a U, the gap in r²SCAN of a compound with moments on an open d shell can be several times too narrow."]}, "run_times": {"this_property": ["HSE06 single point (48 atoms, 16 k-points, spin-polarised): 78 s on 16 vCPUs (AMD EPYC).", "PBEsol+U DFPT permittivity and Born charges with their ground state (48 atoms, 4×4×4 k-mesh, further k-points of its own for the field's response, spin-polarised): 97 s on 16 vCPUs (AMD EPYC).", "pydefect, image-charge correction: 2 s on 4 vCPUs (AMD EPYC).", "HSE06 ΔSCF core-level binding energy from a ground state and a core-hole run, 2 runs (48 atoms, 16 k-points, spin-polarised): 8.1 to 22 min each on 16 vCPUs (AMD EPYC).", "r²SCAN single point (48 atoms, 16 k-points, spin-polarised): 13 s on 16 vCPUs (AMD EPYC).", "r²SCAN ΔSCF core-level binding energy from a ground state and a core-hole run, 2 runs (48 atoms, 16 k-points, spin-polarised): 34 to 74 s each on 16 vCPUs (AMD EPYC).", "Together these used 9.4 vCPU-hours."]}}